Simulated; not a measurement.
{"formula": "LuSi", "space_group": "Cmcm", "property": "relaxed structure and ground state", "method": {"name": "vdW-DF3-opt2", "program": "VASP 6.6.1", "in_general": "The crystal is relaxed with density functional theory in VASP, a plane-wave PAW code, using vdW-DF3-opt2, a nonlocal van der Waals functional, with spin. DFT starts from a learned potential's guess (PET-MAD or PET-OMat) where that lies near the starting structure, and from the starting structure too where the guess goes far. A few collinear magnetic orders are tried wherever a moment survives, and the relaxation keeps the starting symmetry unless such an order lowers it. All this is at 0 K, for perfectly ordered crystals, without zero-point energy, spin–orbit coupling or a Hubbard U. VASP gives the energies, forces and stresses, and our own optimiser moves the atoms and the cell, with the stress corrected for the finite cutoff."}, "values": {"volume_Å3_per_atom": 19.69, "density_g_per_cm3": 8.56, "formation_energy_eV_per_atom": -0.806, "band_gap_eV": 0.0, "magnetic_order": "none"}, "structure": {"cell": {"a": 4.124, "b": 10.213, "c": 3.74}, "sites": [["Lu", "4c", 0, 0.1406, 0.25], ["Si", "4c", 0, 0.4203, 0.25]], "relaxed_in": "vdW-DF3-opt2", "starting_structure": "a calculated one from the Materials Project", "before_relaxation": {"space_group": "Cmcm", "cell": {"a": 4.155, "b": 10.261, "c": 3.744}, "sites": [["Lu", "4c", 0, 0.1407, 0.25], ["Si", "4c", 0, 0.4216, 0.25]]}}, "notes_on_the_results": {"notes": ["Relaxed LuSi: space group Cmcm, 4 atoms in the primitive cell, 19.69 Å³ per atom, 8.56 g/cm³", "Neighbours: Lu has 7 Si (4 at 2.85, 1 at 2.86 and 2 at 3.05 Å) and 6 Lu (2 at 3.43 and 4 at 3.57 Å). Si has 2 Si at 2.48 Å (98° apart) and 7 Lu (4 at 2.85, 1 at 2.86 and 2 at 3.05 Å).", "Formation energy: −0.806 eV per atom, from hcp Lu (space group P6_3/mmc) and Si (space group Fd-3m).", "Magnetism: no moments. No lower state came from starting with parallel spins.", "Band gap (vdW-DF3-opt2): none, so it is a metal. The density of states at the Fermi level, averaged over about 0.1 eV, is 0.46 per eV per atom."]}, "run_times": {"this_calculation": ["VASP, vdW-DF3-opt2 single point, 3 runs (4 atoms, light settings): from 21 s (75 k-points, spin-polarised) to 41 s (336 k-points, spin-polarised) on 16 vCPUs (AMD EPYC), summing to 84 s.", "The learned potential PET-OMat, finite-difference Hessian to precondition DFT's relaxation, 2 runs (4 atoms): 11 to 12 s each on 4 vCPUs (AMD EPYC).", "VASP, vdW-DF3-opt2 relaxation, 2 runs (4 atoms, 4 steps): 1.8 min (240 k-points) and 4.8 min (1,408 k-points) on 16 vCPUs (AMD EPYC).", "VASP, vdW-DF3-opt2 single point with band energies (4 atoms, 576 k-points, bands at 250 k-points): 70 s on 16 vCPUs (AMD EPYC).", "Together these used 2.5 vCPU-hours."]}}